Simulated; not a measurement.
{"formula": "CuCoPdO4", "space_group": "Imma", "property": "band gap", "method": {"name": "HSE06, without phonons or spin–orbit coupling, but for the values that name the coupling", "program": "dft", "known_error": "In our tests on eight compounds of Cr, Fe, Co or Ni without moments, HSE06's gap was always wider than the measured one, by 0.5 to 2.3 eV, about as much as it lay above plain r²SCAN's."}, "notes": ["If this gap lies between the filled and the empty d levels of Co, HSE06 may overstate it, since in pyrite it sets such levels over 1 eV farther apart than GW does (Zhang and Jiang, 2021, Front. Chem. 9, 747972).", "HSE06's band edges were sought on its k-mesh, at points where the ground state's bands lie at or near their edges, and where its own levels pointed to a narrower gap. So a place that symmetry doesn't fix is usually taken from those bands, and is only rough.", "Coordinates of k are in the reciprocal axes of the conventional cell.", "The remaining notes are on the crystal's structure and ground state.", "r²SCAN binds monovalent Cu in oxides too weakly against divalent Cu and the metal, by about 0.1 eV for each Cu atom in our test against measurement. So it makes Cu₂O unstable against CuO and Cu, though the real one is stable."], "caution": "The crystal's structure or ground state is in some doubt; see the notes after the results.", "values": {"band_gap_eV": 1.06, "gap_type": "indirect", "valence_top_at": "Γ", "conduction_bottom_at": "zone-boundary point k = (0, 0, 1)", "least_direct_gap_eV": 1.45, "least_direct_gap_at": "near k = (0, 0, 0.88)", "band_gap_with_spin_orbit_eV": 1.04}, "structure": {"cell": {"a": 5.743, "b": 5.998, "c": 8.312}, "sites": [["Cu", "4e", 0, 0.25, 0.6337], ["Co", "4c", 0.25, 0.25, 0.25], ["Pd", "4a", 0, 0, 0], ["O", "8h", 0, 0.0351, 0.2432], ["O", "8i", 0.2364, 0.25, 0.0185]], "relaxed_in": "r²SCAN+U (U = 2.3 eV on Co)", "starting_structure": "a calculated one from the Alexandria database"}, "ground_state": {"method": "r²SCAN+U", "program": "dft", "energy_above_hull_meV_per_atom": 36, "band_gap_eV": 0.43, "magnetic_order": "none"}, "notes_on_the_results": {"notes": ["The gap with spin–orbit coupling is HSE06's, less the 0.02 eV that the coupling takes from the gap in r²SCAN on this structure.", "The remaining notes are on the crystal's structure and ground state.", "One compound that might be among its lowest competing phases, Cu₅Co₁₉O₃₂ (structure by analogy, space group R3m, with 56 atoms in its primitive cell), went uncalculated, so the energy above the hull may be too low."]}, "run_times": {"this_property": ["HSE06 single point with band energies (14 atoms, 5×5×5 k-mesh, bands at 8 k-points): 35 s on 16 vCPUs (AMD EPYC).", "r²SCAN single point, 2 runs (14 atoms): 7 s (4×4×4 k-mesh) and 16 s (300 k-points) on 4 vCPUs (AMD EPYC).", "r²SCAN single point with band energies (14 atoms, 192 k-points, bands at 176 k-points): 9 s on 16 vCPUs (AMD EPYC).", "r²SCAN single point with band energies (14 atoms, 192 k-points, bands at 8 k-points): 12 s on 4 vCPUs (AMD EPYC).", "r²SCAN+SOC single point with band energies (14 atoms, 5×5×5 k-mesh, with a search for the band edges over many further k-points): 13 s on 16 vCPUs (AMD EPYC).", "Together these used 18 vCPU-minutes.", "Of these, the runs added for a hybrid functional (methods run: HSE06) used 9.3 vCPU-minutes.", "Of these, the runs added for a study of the band edges with spin–orbit coupling (methods run: r²SCAN, r²SCAN+SOC) used 8.2 vCPU-minutes.", "A calculation may also rest on runs that weren't added for it."]}}